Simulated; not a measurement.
{"material": "Cmcm NbB(010) on P-3m1 Ta₂C(10-10)", "family": "joints between two conductors", "design": {"substrate": "Ta2C", "film": "NbB", "fit": 1}, "method": "One abrupt interface between two stoichiometric slabs in vacuum, at 0 K, with the film strained to the substrate. Indices are on the axes of each space group's standard setting. Each crystal was relaxed beforehand in r²SCAN+rVV10 in VASP. The learned potential PET-MAD ranked its faces and endings, and with D3 chose the arrangement, and but for magnetic metals and some other magnets set the film's thinning and inner displacements and each slab's far face, which DFT holds as they are. r²SCAN+rVV10 in our DFT code (PAW, 480 eV, dipole correction) relaxed up to 6 Å on each side of the interface, and the same atoms of each slab alone, for up to three pairs of endings. The values are those of the pair with the highest work of separation less the cost of its two cuts, which is the potential's less what the bare slabs gain in DFT.", "check_against_measurements": {"summary": "The works were compared with published values for 30 pairs. The 6 pairs of solid elements, whose values rest on estimated surface energies, were 0.27 J/m² off (root mean square), but the 24 of a metal on a carbide, nitride or boride, mostly measured as liquid drops and then raised by 28% (the median by which the solid metals' calculated surface energies exceed their liquids' measured surface tensions), were 1.3 J/m² too high on average, and their differences hardly beat predicting none (1.15 against 1.26 J/m²). The work functions of 41 faces, nearly all of elements, were 0.31 eV off, and 0.11 eV too low on average. Works between other compounds, and the distance, are unchecked. About a fifth of the library was added after this comparison: most of its magnets, ordered alloys and semimetals, every crystal of over 24 atoms, and those with Pr, Nd or a noble gas.", "properties": {"work of separation": {"bar": "missed, with an error in a change of 1.18 J/m², against a bar of 0.45 and 1.44 for predicting no change", "least_change_taken_as_resolved": "1.45 J/m²"}, "contact potential": {"bar": "missed, with an error in a change of 0.41 eV, against a bar of 0.30 and 0.82 for predicting no change", "least_change_taken_as_resolved": "0.45 eV"}}}, "warnings": ["Nothing tests how far the two crystals would react in time, or whether this interface could be grown. Other faces, endings or oxygen contents can give very different values."], "substrate": {"formula": "Ta2C", "space_group": "P-3m1", "lattice_lengths_A": [3.103, 3.103, 4.935], "face": "(10-10)", "cells_in_the_ending": 1, "outer_planes_before_relaxing": "Ta, C at 0.9 Å, Ta at 1.8 Å, Ta at 2.7 Å", "on_the_relaxed_bare_face": "each element's outermost atom lies at a depth of 0.0 Å for Ta and 0.5 Å for C", "bare_work_function_eV": 3.78}, "film": {"formula": "NbB", "space_group": "Cmcm", "lattice_lengths_A": [3.292, 8.725, 3.164], "face": "(010)", "cells_in_the_ending": 1, "outer_planes_before_relaxing": "Nb, B at 0.8 Å, B at 1.8 Å, Nb at 2.5 Å", "on_the_relaxed_bare_face": "each element's outermost atom lies at a depth of 0.0 Å for Nb and 0.8 Å for B", "note": "The lattice lengths are the unstrained crystal's, and the bare levels the strained film's.", "bare_work_function_eV": 4.18}, "fit": "3 cells of NbB(010) on 2 of Ta₂C(10-10), with [001] along [1-210], in 30.6 Å² and 66 atoms; the film is strained by −0.1% and −1.9% in the plane and +0.6% along its normal", "values": {"work_of_separation_J_per_m2": 5.26, "shortest_distance_across_A": 2.41, "contact_potential_eV": 0.4}, "standard_errors": {"work_of_separation_J_per_m2": 0.04, "contact_potential_eV": 0.27, "shortest_distance_across_A": 0.12}, "definitions": {"work_of_separation_J_per_m2": "The energy to part the interface into two relaxed slabs, with the film still strained.", "shortest_distance_across_A": "The shortest distance between an atom of the substrate and one of the film.", "contact_potential_eV": "The film's work function less the substrate's, on the bare faces that join.", "standard_errors": "Rough allowances for tied endings, a field in a slab, charge in r²SCAN's bands or a semimetal's gap on the k-mesh. They aren't statistical, and leave out the method's own error."}, "search": ["the learned potential PET-MAD, with D3's dispersion, relaxed 30 placings of 3 pairs of endings, and has a work of separation of 5.48 J/m² for this one", "Ta₂C ends, before relaxing and in one cell of its face, in Ta, C at 0.9 Å, Ta at 1.8 Å, Ta at 2.7 Å", "NbB ends, before relaxing and in one cell of its face, in Nb, B at 0.8 Å, B at 1.8 Å, Nb at 2.5 Å"], "other_endings": ["in the same DFT with Ta₂C ending in C, Ta at 0.9 Å, Ta at 1.8 Å, C at 2.7 Å, which ranks 0.24 J/m² behind: contact potential −1.24 eV and work of separation 5.32 J/m², with a bare work function of 5.42 eV for Ta₂C and B–C nearest across (its joined cell's furthest atom, of C, moved 0.67 Å)", "in the same DFT with Ta₂C ending in Ta, Ta at 0.9 Å, C at 1.8 Å, Ta at 2.7 Å, which ranks 0.28 J/m² behind: contact potential −0.14 eV and work of separation 5.34 J/m², with a bare work function of 4.32 eV for Ta₂C and B–Ta nearest across (its joined cell's furthest atom, of Ta, moved 0.27 Å)", "another pair of endings ties with the first, in this ranking or in the potential's alone, so its values could have come first"], "bonding": "shortest distance across 2.41 Å (Nb–C, the film's atom first); contacts within 1.17 times their covalent radii and 0.7 Å of both atoms' shortest: Nb–C 6.5 per nm² at 2.41–2.46 Å, B–Ta 6.5 per nm² at 2.50–2.58 Å, Nb–Ta 19.6 per nm² at 2.69–3.05 Å", "structure": {"cell_A": [[3.103, 0.0, 0.0], [0.0, 9.87, 0.0], [0.0, 0.0, 38.4]], "symbols": "Ta C Ta Ta C Ta Ta C Ta Ta C Ta Ta C Ta Ta C Ta Ta C Ta Ta C Ta Ta C Ta Ta C Ta Nb B B Nb Nb B B Nb Nb B B Nb Nb B B Nb Nb B B Nb Nb B B Nb Nb B B Nb Nb B B Nb Nb B B Nb", "substrate_atoms": 30, "positions_from_the_learned_potential_A": [[1.55, 1.32, 6.64], [0.0, 0.08, 7.22], [1.55, 3.77, 8.12], [3.1, 1.3, 9.15], [1.55, 9.87, 9.97], [3.1, 3.69, 10.85], [1.55, 1.25, 11.78], [0.0, 0.0, 12.68], [1.55, 3.68, 13.57], [0.0, 1.26, 14.44], [1.55, 9.87, 15.34], [0.0, 3.68, 16.21], [1.55, 1.23, 17.08], [0.0, 0.06, 17.98], [1.55, 3.35, 18.72], [1.55, 6.26, 6.64], [0.0, 5.01, 7.22], [1.55, 8.71, 8.12], [3.1, 6.24, 9.15], [1.55, 4.93, 9.97], [3.1, 8.62, 10.85], [1.55, 6.19, 11.78], [0.0, 4.94, 12.68], [1.55, 8.62, 13.57], [0.0, 6.19, 14.53], [1.55, 4.97, 15.43], [0.0, 8.57, 16.2], [1.55, 6.09, 17.43], [3.1, 4.76, 18.2], [1.55, 8.74, 18.74], [1.55, 1.02, 31.76], [3.1, 9.24, 31.0], [1.55, 9.25, 30.03], [0.0, 1.02, 29.25], [1.55, 9.25, 27.43], [0.0, 7.6, 26.66], [1.55, 1.02, 25.65], [0.0, 9.27, 24.86], [1.55, 1.02, 22.94], [3.1, 9.24, 22.16], [1.55, 9.2, 21.18], [3.1, 7.43, 20.56], [1.55, 7.6, 31.76], [3.1, 5.95, 31.0], [1.55, 5.96, 30.03], [0.0, 7.6, 29.25], [1.55, 5.96, 27.43], [0.0, 4.31, 26.66], [1.55, 7.6, 25.65], [0.0, 5.96, 24.92], [1.55, 7.65, 23.1], [3.1, 5.97, 22.47], [1.55, 5.97, 21.51], [3.1, 4.46, 20.61], [1.55, 4.31, 31.76], [3.1, 2.66, 31.0], [1.55, 2.67, 30.03], [0.0, 4.31, 29.25], [1.55, 2.67, 27.43], [0.0, 1.02, 26.66], [1.55, 4.31, 25.65], [0.0, 2.65, 24.86], [1.55, 4.27, 23.09], [3.1, 2.66, 22.18], [1.55, 2.7, 21.19], [3.1, 1.05, 20.18]], "relaxed_positions_A": [[1.55, 1.32, 6.64], [0.0, 0.08, 7.22], [1.55, 3.77, 8.12], [3.1, 1.3, 9.15], [1.55, 9.87, 9.97], [3.1, 3.69, 10.85], [1.55, 1.25, 11.78], [0.0, 0.0, 12.68], [1.55, 3.68, 13.57], [0.0, 1.24, 14.47], [1.55, 9.85, 15.35], [-0.0, 3.65, 16.22], [1.55, 1.2, 17.12], [0.0, 0.03, 18.04], [1.55, 3.34, 18.76], [1.55, 6.26, 6.64], [0.0, 5.01, 7.22], [1.55, 8.71, 8.12], [3.1, 6.24, 9.15], [1.55, 4.93, 9.97], [3.1, 8.62, 10.85], [1.55, 6.19, 11.78], [0.0, 4.94, 12.68], [1.55, 8.62, 13.57], [0.0, 6.17, 14.54], [1.55, 4.95, 15.44], [0.0, 8.56, 16.22], [1.55, 6.05, 17.41], [3.1, 4.75, 18.21], [1.55, 8.71, 18.8], [1.55, 1.03, 31.85], [3.1, 9.25, 31.09], [1.55, 9.25, 30.12], [0.0, 1.02, 29.34], [1.55, 9.25, 27.52], [-0.0, 7.61, 26.75], [1.55, 1.03, 25.74], [-0.0, 9.27, 24.95], [1.55, 1.03, 23.0], [3.1, 9.26, 22.22], [1.55, 9.24, 21.24], [3.1, 7.47, 20.68], [1.55, 7.61, 31.85], [3.1, 5.96, 31.09], [1.55, 5.96, 30.12], [0.0, 7.6, 29.34], [1.55, 5.96, 27.52], [-0.0, 4.32, 26.75], [1.55, 7.61, 25.74], [-0.0, 5.96, 25.01], [1.55, 7.64, 23.17], [3.1, 5.95, 22.55], [1.55, 5.95, 21.58], [3.1, 4.46, 20.65], [1.55, 4.32, 31.85], [3.1, 2.67, 31.09], [1.55, 2.67, 30.12], [0.0, 4.31, 29.34], [1.55, 2.67, 27.52], [-0.0, 1.03, 26.75], [1.55, 4.32, 25.74], [-0.0, 2.65, 24.96], [1.55, 4.28, 23.18], [3.1, 2.68, 22.24], [1.55, 2.7, 21.26], [3.1, 1.03, 20.24]], "largest_force_eV_per_A": 0.068}, "run_times": ["structure search with the learned potential PET-MAD and D3 (66 atoms): 109 s on 16 vCPUs (AMD EPYC).", "r²SCAN+rVV10 relaxation of a slab in our DFT code, 7 runs (30 to 66 atoms): 56 to 199 s each on 16 vCPUs (Intel Xeon).", "r²SCAN+rVV10 single point of a slab in our DFT code, 6 runs (30 to 66 atoms): 30 to 133 s each on 16 vCPUs (Intel Xeon).", "r²SCAN+rVV10 single point of a slab in our DFT code (66 atoms): 544 s on 16 vCPUs (Intel Xeon)."]}